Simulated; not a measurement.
{"formula": "CmRe2O8", "space_group": "Fm-3m", "property": "band gap", "method": {"name": "HSE06, without phonons or spin–orbit coupling", "program": "dft", "known_error": "In our tests HSE06 left no gap in two magnets that are measured to have one of about 1 eV or more."}, "notes": ["The calculation keeps the crystal's symmetry, so it could miss a gap that needs orbitals or charges to order, or atoms to pair.", "The remaining notes are on the crystal's structure and ground state.", "Nearly all the compounds of Cm from which the hull is built are copies of like elements' compounds, so a missing competing phase is likelier than usual.", "Without a U, r²SCAN can turn an insulating oxide or halide with moments into a metal.", "r²SCAN can choose the wrong magnetic order in a metal."], "caution": "The crystal's structure or ground state is in some doubt; see the notes after the results.", "structure": {"cell": {"a": 9.642}, "sites": [["Cm", "4a", 0, 0, 0], ["Re", "8c", 0.25, 0.25, 0.25], ["O", "32f", 0.1455, 0.1455, 0.1455]], "relaxed_in": "r²SCAN", "starting_structure": "a guess, made by putting other elements into another crystal's structure, with its cell estimated from like compounds, by learned potentials and a fit to DFT's volumes"}, "values": {"band_gap_eV": 0.0}, "ground_state": {"method": "r²SCAN", "program": "dft", "energy_above_hull_meV_per_atom": 46, "band_gap_eV": 0.0, "band_gap_with_spin_orbit_eV": 0.0, "magnetic_order": "ferromagnetic", "kind_of_order_is_decided_in_this_method": false}, "notes_on_the_results": {"notes": ["Neither spin has a gap at the Fermi level in HSE06.", "The remaining notes are on the crystal's structure and ground state.", "The magnetic order is undecided, since the lowest states are too close to rank with confidence.", "The ground state's Fermi level lies about 0.5 eV above a gap of about 2.7 eV, with 1 electron between them for every 11 atoms."]}, "run_times": {"this_property": ["HSE06 single point with band energies, 2 runs (11 atoms, 4×4×4 k-mesh, bands at 1 k-point, spin-polarised): 62 s to 2.9 min each on 16 vCPUs (Intel Xeon).", "PBEsol+U single point, 7 runs (11 atoms, 16 k-points, spin-polarised): 7 to 30 s each on 4 vCPUs (Intel Xeon), summing to 1.8 min.", "PBEsol+U search for the lowest filling of the orbitals (11 atoms, 16 k-points, spin-polarised, light settings): 58 s on 4 vCPUs (Intel Xeon).", "Together these used 74 vCPU-minutes."]}}